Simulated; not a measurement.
{"subject": "Diffusion of one Ti adatom at an A step (with a square microfacet) of Rh(111)", "series": ["Adatoms at an A step (with a square microfacet) of Rh(111), in which the adatom changes", "Ti adatoms at an A step (with a square microfacet) of metals' close-packed faces, in which the substrate's metal changes"], "substrate": "The cell has Rh₈₀ and one adatom, in 10.69 × 11.02 Å at 90°, and is 24.1 Å high. It was cut from the fcc crystal (a = 3.780 Å in PBEsol), with close-packed rows along x, and its lowest 40 atoms are held. The slab is the vicinal (3 2 2) face, whose straight steps have no kinks and lie only four or five rows apart. The clean slab was relaxed in each semilocal method, also from one random shake, which found nothing lower by over 0.02 eV. No other reconstruction was tried, whatever the real face does.", "method": {"PBEsol": "Plane-wave PAW in the DFT code, with a cutoff of 420 eV (the middle of a smooth one), 3 × 3 k-points centred on Γ, Gaussian smearing of 0.15 eV extrapolated to zero, and a dipole correction. Sites and saddles were run without spin, unless a test of each found a lower magnetic state. Each site and saddle is converged to 0.03 eV/Å on DFT's own forces, and each saddle's DFT curvature along its path is negative or nearly zero, unless a doubt says otherwise. Forces had an SCF tolerance of 1e-6 eV an atom, which is looser than the default. Each energy had the default, and the program's search for lower electronic states. In a magnetic slab that search keeps the order of the slab's moments.", "r²SCAN+rVV10": "Converged in the same way at its own lattice constant (+0.2%), with a cutoff of 450 eV. Its points began at PBEsol's, and it had no search of its own for other sites or paths.", "RPBE": "Converged in the same way at its own lattice constant (+1.9%), with a cutoff of 420 eV. Its points began at PBEsol's, and it had no search of its own for other sites or paths.", "search": "The learned potential PET-MAD-S v1.6.0, corrected to this case's 32 PBEsol points, proposed the structures. From 18 unlike places it found 7 sites and traced 8 paths between sites, and 5 exchanges with one surface atom, of which DFT followed the lowest if it came within about 0.6 eV of the hops. Every energy here is DFT's, but which sites a saddle joins, and the stability of each point in other directions, rest on that corrected potential.", "left_out": "The energies have no zero-point or thermal part, and no spin–orbit coupling. The cell is neutral, and the surface has no defects but those named."}, "known_errors": ["Against 5 measured barriers along steps, r²SCAN+rVV10's median error is 35% (0.27 eV), and against 10 measured Ehrlich–Schwoebel barriers it is 0.15 eV (120% of their mean size), with 0.68 eV the worst. PBEsol's are 39% and 136%, and RPBE's 30% and 98%. Always guessing the median measured value would err by 18% and 0.05 eV (44%), so both miss our marks. It was noticed afterwards that one measured descent probably counts from a trap at the step's brink. Counted so, r²SCAN+rVV10's median error falls to 0.10 eV (85%), which still misses. Real steps have kinks, at which descent can be easier. On flat faces, mostly of metals, r²SCAN+rVV10's barriers have a median error of 26% against 87 measurements, which misses our mark of 20%.", "Against 26 measured adsorption energies of metal atoms, nearly all on metals, r²SCAN+rVV10's median error is 26% (0.53 eV; always guessing the measured median gives 15%), and it binds too strongly in 21. That misses our mark of 10%.", "A harder search from other starts, begun on another potential, was made for 7 random cases of this sort (1 slower one had not ended, and may do worse). It changed none of 27 barriers by over 0.03 eV, and 1 more had a value in only one of the searches. Rearranged structures are only met by chance, and it met one over 0.1 eV below the usual search's lowest in none of those cases.", "In 4 random cases at steps, one more layer with a finer k-mesh and more vacuum changed barriers by a mean of 0.02 eV (4% of their mean size) and at most 0.05 eV, and adsorption energies by a mean of 0.01 eV (1% or less of their mean size) and at most 0.01 eV. It changed one case's Ehrlich–Schwoebel barriers by more, from +0.09 to -0.06 eV by a hop, and from -0.07 to -0.16 by exchange. Wider terraces weren't tried. "], "meanings": "An adsorption energy is from the clean slab and the free atom, and is negative where the atom binds. The terrace's hop runs along the step, between the first and second rows behind the edge's own. A barrier for descending counts from the lowest site at the brink, or from the terrace's if the brink has none. An Ehrlich–Schwoebel barrier is the descent's saddle less that of the terrace's hop. In an exchange the adatom takes the place of an atom of the edge, and pushes it out to the step's foot. Exchange on the terrace and along the foot isn't covered, though on some (100) faces it is the terrace's easier move.", "doubts": ["Some of these results are doubtful; see the notes after them."], "energies_eV": {"barrier for hopping on the terrace": {"PBEsol": 0.311, "r²SCAN+rVV10": 0.302, "RPBE": 0.282}, "barrier for hopping along the step's foot": {"PBEsol": 0.472, "r²SCAN+rVV10": 0.457, "RPBE": 0.445}, "barrier for descending by a hop": {"PBEsol": 0.754, "r²SCAN+rVV10": 0.731, "RPBE": 0.692}, "Ehrlich–Schwoebel barrier, by a hop": {"PBEsol": 0.722, "r²SCAN+rVV10": 0.741, "RPBE": 0.669}, "barrier for descending by exchange": {"PBEsol": 0.427, "r²SCAN+rVV10": 0.348, "RPBE": 0.312}, "Ehrlich–Schwoebel barrier, by exchange": {"PBEsol": 0.395, "r²SCAN+rVV10": 0.357, "RPBE": 0.289}, "energy at the step's foot, from the terrace": {"PBEsol": -0.896, "r²SCAN+rVV10": -0.896, "RPBE": -0.781}, "adsorption energy at the step's foot": {"PBEsol": -7.995, "r²SCAN+rVV10": -7.132, "RPBE": -6.717}}, "agreement_between_methods": ["The barrier for hopping along the step's foot spans 0.027 eV among these 3 methods, or 6% of their mean size.", "The adsorption energy at the step's foot spans 1.278 eV among these 3 methods, or 18% of their mean size.", "Of descent by a hop and descent by exchange, descent by exchange is lower in PBEsol, r²SCAN+rVV10 and RPBE.", "They agree on the sign of each energy that more than one of them gives."], "rates_per_second": {"about": "At 25, 100, 250 and 400 °C, for crossing one copy of that saddle from the site that its barrier counts from, by transition-state theory with no tunnelling or recrossing. Every method takes PBEsol's prefactors, which treat the adatom alone, on a held slab, as a quantum harmonic oscillator. The prefactors haven't been checked against measurements, and an error of 0.1 eV in a barrier changes a rate 49-fold at 25 °C and 5.6-fold at 400 °C.", "hopping on the terrace": {"prefactor": "3.1e12, 3.1e12, 3.1e12, 3.1e12 (from vibrations of 3.8, 3.9 and 9.4 THz at the site, and 4.9 and 9.3 THz across the saddle)", "PBEsol": "1.7e7, 2.0e8, 3.1e9, 1.5e10", "r²SCAN+rVV10": "2.4e7, 2.6e8, 3.8e9, 1.7e10", "RPBE": "5.3e7, 4.8e8, 6.0e9, 2.4e10", "fastest_over_slowest": "3.1, 2.5, 1.9, 1.6"}, "hopping along the step's foot": {"prefactor": "3.6e12, 3.6e12, 3.6e12, 3.6e12 (from vibrations of 3.8, 4.0 and 7.9 THz at the site, and 3.9 and 8.7 THz across the saddle)", "PBEsol": "3.8e4, 1.5e6, 1.0e8, 1.0e9", "r²SCAN+rVV10": "6.8e4, 2.4e6, 1.4e8, 1.4e9", "RPBE": "1.1e5, 3.5e6, 1.9e8, 1.7e9", "fastest_over_slowest": "2.9, 2.3, 1.8, 1.6"}, "descending by a hop": {"prefactor": "2.6e12, 2.6e12, 2.6e12, 2.6e12 (from vibrations of 3.7, 3.9 and 9.2 THz at the site, and 5.8 and 9.0 THz across the saddle)", "PBEsol": "4.6e-1, 1.7e2, 1.4e5, 5.8e6", "r²SCAN+rVV10": "1.1e0, 3.4e2, 2.3e5, 8.6e6", "RPBE": "5.1e0, 1.2e3, 5.5e5, 1.7e7", "fastest_over_slowest": "11, 6.9, 4, 2.9"}, "descending by exchange": {"prefactor": "3.1e12, 3.1e12, 3.1e12, 3.1e12 (assumed to be that for hopping on the terrace, so these rates may be tenfold off or more)", "PBEsol": "1.9e5, 5.3e6, 2.4e8, 2.0e9", "r²SCAN+rVV10": "4.1e6, 6.2e7, 1.4e9, 7.7e9", "RPBE": "1.7e7, 1.9e8, 3.1e9, 1.4e10", "fastest_over_slowest": "88, 36, 13, 7.3"}}, "sites_and_saddles_in_PBEsol": {"terrace site": {"nearest_neighbours_A": "1 Rh at 2.28, 2 Rh at 2.29", "distance_beyond_the_edge's_row_A": -3.0, "height_over_the_edge's_row_A": 1.72, "most_displaced_atom_of_the_slab": "Rh, by 0.11 Å", "adatom's_Bader_charge_e": 1.14, "adatom's_Hirshfeld_moment_muB": 0.0, "change_in_the_work_function_eV": -0.75, "atoms_around_the_adatom_A": "Ti 0.00 0.00 0.00; Rh 0.00 1.27 -1.90; Rh -1.41 -1.11 -1.43; Rh 1.41 -1.11 -1.43; Rh 0.00 -3.31 -1.08; Rh -2.68 1.19 -1.92; Rh 2.69 1.19 -1.92; Rh 0.00 -0.75 -3.75"}, "saddle on the terrace": {"energy_over_the_terrace_site_eV": 0.311, "nearest_neighbours_A": "2 Rh at 2.20", "distance_beyond_the_edge's_row_A": -3.46, "height_over_the_edge's_row_A": 1.76, "most_displaced_atom_of_the_slab": "Rh, by 0.13 Å", "adatom's_Bader_charge_e": 1.14, "adatom's_Hirshfeld_moment_muB": 0.0, "change_in_the_work_function_eV": -0.75, "adatom's_rough_share_of_the_motion_along_the_path": 0.93, "atoms_around_the_adatom_A": "Ti 0.00 0.00 0.00; Rh 0.57 -1.62 -1.37; Rh -0.87 0.83 -1.85; Rh 1.85 0.74 -1.78; Rh -2.16 -1.52 -1.38; Rh 3.21 -1.54 -1.42; Rh 0.51 3.03 -2.33; Rh -0.82 -1.21 -3.69; Rh -0.83 -3.78 -1.03; Rh -3.52 0.73 -1.88"}, "site at the brink": {"energy_over_the_terrace_site_eV": 0.279, "nearest_neighbours_A": "3 Rh at 2.28", "distance_beyond_the_edge's_row_A": -0.7, "height_over_the_edge's_row_A": 1.66, "most_displaced_atom_of_the_slab": "Rh, by 0.14 Å", "adatom's_Bader_charge_e": 1.09, "adatom's_Hirshfeld_moment_muB": 0.0, "change_in_the_work_function_eV": -0.75, "atoms_around_the_adatom_A": "Ti 0.00 0.00 0.00; Rh 0.00 1.30 -1.87; Rh -1.41 -1.10 -1.41; Rh 1.41 -1.10 -1.41; Rh -2.67 1.19 -1.87; Rh 2.67 1.19 -1.87; Rh 0.00 -0.79 -3.67"}, "saddle of the descent by a hop": {"energy_over_the_terrace_site_eV": 1.033, "nearest_neighbours_A": "2 Rh at 2.13", "distance_beyond_the_edge's_row_A": 0.74, "height_over_the_edge's_row_A": 1.47, "most_displaced_atom_of_the_slab": "Rh, by 0.13 Å", "adatom's_Bader_charge_e": 1.05, "adatom's_Hirshfeld_moment_muB": 0.0, "change_in_the_work_function_eV": -0.88, "adatom's_rough_share_of_the_motion_along_the_path": 0.96, "atoms_around_the_adatom_A": "Ti 0.00 0.00 0.00; Rh -1.45 0.41 -1.52; Rh 1.45 0.41 -1.52; Rh 0.00 2.64 -1.94; Rh 0.00 0.65 -3.77; Rh 1.34 -1.60 -3.24; Rh -1.34 -1.60 -3.24"}, "saddle of the descent by exchange": {"energy_over_the_terrace_site_eV": 0.705, "nearest_neighbours_A": "1 Rh at 2.15, 1 Rh at 2.31, 1 Rh at 2.43", "distance_beyond_the_edge's_row_A": -0.72, "height_over_the_edge's_row_A": 1.17, "most_displaced_atom_of_the_slab": "Rh, by 1.14 Å, with its neighbours 1 Ti at 2.15 Å", "adatom's_Bader_charge_e": 1.18, "adatom's_Hirshfeld_moment_muB": 0.0, "change_in_the_work_function_eV": -0.54, "adatom's_rough_share_of_the_motion_along_the_path": 0.36, "atoms_around_the_adatom_A": "Ti 0.00 0.00 0.00; Rh -0.60 -1.94 -0.70; Rh 1.21 1.36 -1.42; Rh -1.52 1.31 -1.38; Rh 2.44 -0.96 -0.96; Rh -2.92 -0.91 -0.94; Rh 1.17 -0.69 -3.17; Rh -1.48 -0.70 -3.12; Rh -0.16 1.58 -3.66; Rh -0.16 3.55 -1.85; Rh -0.11 -3.03 -2.82"}, "site at the step's foot": {"energy_over_the_terrace_site_eV": -0.896, "nearest_neighbours_A": "2 Rh at 2.38, 2 Rh at 2.54, 1 Rh at 2.62", "distance_beyond_the_edge's_row_A": 2.19, "height_over_the_edge's_row_A": -0.11, "most_displaced_atom_of_the_slab": "Rh, by 0.08 Å", "adatom's_Bader_charge_e": 1.26, "adatom's_Hirshfeld_moment_muB": 0.0, "change_in_the_work_function_eV": -0.36, "atoms_around_the_adatom_A": "Ti 0.00 0.00 0.00; Rh -1.37 0.13 -1.94; Rh 1.37 0.13 -1.94; Rh 1.34 2.14 -0.29; Rh -1.34 2.14 -0.29; Rh 0.00 -2.12 -1.54; Rh 0.00 2.40 -2.52; Rh -2.68 -2.13 -1.61; Rh 2.68 -2.13 -1.61"}, "saddle along the step's foot": {"energy_over_the_terrace_site_eV": -0.423, "nearest_neighbours_A": "1 Rh at 2.22, 1 Rh at 2.33", "distance_beyond_the_edge's_row_A": 2.8, "height_over_the_edge's_row_A": -0.31, "most_displaced_atom_of_the_slab": "Rh, by 0.14 Å", "adatom's_Bader_charge_e": 1.23, "adatom's_Hirshfeld_moment_muB": 0.0, "change_in_the_work_function_eV": -0.38, "adatom's_rough_share_of_the_motion_along_the_path": 0.98, "atoms_around_the_adatom_A": "Ti 0.00 0.00 0.00; Rh 0.38 0.85 -2.02; Rh -1.02 -1.50 -1.46; Rh 1.70 -1.47 -1.46; Rh 0.36 2.75 -0.24; Rh -2.31 0.77 -1.86; Rh -2.30 2.78 -0.23; Rh 3.05 0.77 -1.90; Rh 0.36 -3.77 -1.08; Rh 0.37 -1.16 -3.81; Rh -0.98 3.05 -2.45; Rh 3.03 2.79 -0.24"}}, "clean_surface": {"work_function_eV": {"PBEsol": 5.1, "r²SCAN+rVV10": 5.03, "RPBE": 4.79}, "largest_Hirshfeld_moment_of_an_atom_muB": {"PBEsol": 0.0, "r²SCAN+rVV10": 0.74, "RPBE": 0.0}}, "free_atom": {"moment_muB": {"PBEsol": 4.0, "r²SCAN+rVV10": 4.0, "RPBE": 3.7}, "note": "Each is that method's lowest state, while the real atom has 2 unpaired electrons (by ASE's table)."}, "notes_on_the_results": {"doubts": ["The clean slab is magnetic in r²SCAN+rVV10 (up to 0.74 μB on an atom), but not in PBEsol and RPBE. That magnetism may be an error of the functional, which its values then carry."]}, "run_times": ["r²SCAN+rVV10 relaxation of a bulk metal in the DFT code (1 atoms): 9 s on 8 vCPUs (AMD EPYC).", "r²SCAN+rVV10 relaxation of a clean slab (80 atoms): 2,381 s on 16 vCPUs (AMD EPYC).", "PBEsol relaxation of a bulk metal in the DFT code (1 atoms): 8 s on 8 vCPUs (AMD EPYC).", "PBEsol relaxation of a clean slab, 2 runs (80 atoms): 177 to 420 s each on 16 vCPUs (AMD EPYC).", "search for sites and paths on the learned potential PET-MAD-S v1.6.0 (81 atoms): 503 s on 8 vCPUs (Intel Xeon).", "PBEsol single points that steer the search in the DFT code, 7 runs (81 atoms): 10 to 16 s each on one H100.", "search for sites and paths on the learned potential PET-MAD-S v1.6.0, corrected to the DFT points so far, 4 runs (81 atoms): 386 to 466 s each on 8 vCPUs (Intel Xeon).", "PBEsol points that settle a minimum, and its search for lower states, in the DFT code, 4 runs (81 atoms): 34 to 39 s each on one H100.", "PBEsol points that settle a saddle, and its search for lower states, in the DFT code, 4 runs (81 atoms): 34 to 56 s each on one H100.", "PBEsol single point of a clean slab, with the search for lower states, in the DFT code (80 atoms): 501 s on 16 vCPUs (AMD EPYC).", "PBEsol states of a free atom in the DFT code (1 atoms): 24 s on 8 vCPUs (AMD EPYC).", "PBEsol single points for the adatom's vibrations in the DFT code, 6 runs (81 atoms): 21 to 23 s each on one H100.", "r²SCAN+rVV10 single point of a clean slab, with the search for lower states, in the DFT code (80 atoms): 631 s on 16 vCPUs (AMD EPYC).", "r²SCAN+rVV10 states of a free atom in the DFT code (1 atoms): 146 s on 8 vCPUs (AMD EPYC).", "r²SCAN+rVV10 points that settle a minimum, and its search for lower states, in the DFT code, 3 runs (81 atoms): 52 to 95 s each on one H100.", "r²SCAN+rVV10 points that settle a saddle, and its search for lower states, in the DFT code, 4 runs (81 atoms): 65 to 79 s each on one H100.", "RPBE relaxation of a bulk metal in the DFT code (1 atoms): 8 s on 8 vCPUs (AMD EPYC).", "RPBE relaxation of a clean slab, 2 runs (80 atoms): 194 to 525 s each on 16 vCPUs (AMD EPYC).", "RPBE single point of a clean slab, with the search for lower states, in the DFT code (80 atoms): 476 s on 16 vCPUs (AMD EPYC).", "RPBE states of a free atom in the DFT code (1 atoms): 65 s on 8 vCPUs (AMD EPYC).", "RPBE points that settle a minimum, and its search for lower states, in the DFT code, 3 runs (81 atoms): 39 to 45 s each on one H100.", "RPBE points that settle a saddle, and its search for lower states, in the DFT code, 4 runs (81 atoms): 36 to 56 s each on one H100."]}